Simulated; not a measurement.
{"formula": "Hg2SnSiP4", "space_group": "I-4", "property": "band gap under pressure", "method": {"name": "r²SCAN, from cells of slightly less and more volume with the shape and atoms relaxed, at 0 K", "program": "dft", "known_error": "In our tests of r²SCAN on nine mostly stiff crystals without moments, the gap's dE/d ln V was on average 1.0 eV from the measured one and its dE/dP 7 meV per GPa, though a soft crystal's error per GPa can be many times that."}, "notes": ["The slopes leave out spin–orbit coupling, which can change them."], "caution": "The crystal's structure or ground state is in some doubt; see the notes after the results.", "values": {"gap_slope_with_pressure_meV_per_GPa": 87.4, "gap_slope_with_log_volume_eV": -6.48, "least_direct_gap_slope_with_log_volume_eV": -6.48, "hydrostatic_bulk_modulus_GPa": 74.1}, "structure": {"cell": {"a": 5.782, "c": 11.119}, "sites": [["Hg", "2a", 0, 0, 0], ["Hg", "2c", 0, 0.5, 0.25], ["Sn", "2b", 0, 0, 0.5], ["Si", "2d", 0, 0.5, 0.75], ["P", "8g", 0.225, 0.2711, 0.6338]], "relaxed_in": "r²SCAN", "starting_structure": "a calculated one from the Open Quantum Materials Database"}, "ground_state": {"method": "r²SCAN", "program": "dft", "energy_above_hull_meV_per_atom": 16, "band_gap_eV": 0.78, "band_gap_with_spin_orbit_eV": 0.77, "magnetic_order": "none"}, "notes_on_the_results": {"notes": ["With 2% less and more volume (steps of 0.02 in ln V), and the shape and atoms relaxed, the pressure changes by +1.56 and −1.41 GPa, which is a bulk modulus of 74.1 GPa. Each 1% of volume changes a by 0.34% and c by 0.33%.", "The r²SCAN gap changes by +131 meV when squeezed and by −128 meV when stretched, so dE/d ln V is −6.48 eV and dE/dP is 87.4 meV per GPa.", "The gap stays direct, so the least direct gap has nearly the same slope.", "The remaining notes are on the crystal's structure and ground state.", "Without spin–orbit coupling, a narrow gap in r²SCAN of a compound of Sb, Te, Hg or Tl can be too wide as well as too narrow."]}, "run_times": {"this_property": ["r²SCAN relaxation in a fixed cell, 5 runs (8 atoms, 200 k-points): from 4 s (1 step) to 11 s (3 steps) on 16 vCPUs (AMD EPYC), summing to 34 s.", "r²SCAN single point with band energies, 3 runs (8 atoms, 128 k-points, bands at 44 k-points): 8 to 15 s each on 4 vCPUs (AMD EPYC), summing to 32 s.", "Together these used 11 vCPU-minutes."]}}